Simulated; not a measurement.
{"formula": "Na4La3AcSe8", "space_group": "R-3m", "property": "electric field gradients and quadrupole couplings", "method": {"name": "r²SCAN+rVV10", "program": "dft", "known_error": "In our tests on 74 crystals, 83 quadrupole couplings of various elements lay typically 10% from the measured ones, and within 25% four times in five, though small ones can be far off."}, "notes": ["The gradients are for atoms at rest. Vzz is the tensor's principal value of largest size. A coupling is the size of eQVzz/h, for the isotope's tabulated quadrupole moment Q (Stone, IAEA, INDC(NDS)-0833, 2021). A site's number counts its element's sites in the structure's order.", "We haven't compared a gradient at Ac with measurement, so the known error doesn't cover it.", "The values leave out spin–orbit coupling.", "The remaining notes are on the crystal's structure and ground state.", "The gap in r²SCAN+rVV10 is typically 20 to 30% too narrow, by our tests."], "values": {"sites": {"Na1": {"Vzz_1e21_V_per_m2": 0.031, "asymmetry": 0.0, "Vzz_axis": "along c", "isotope": "23Na", "quadrupole_coupling_size_MHz": 0.078, "highest_NQR_line_MHz": 0.039}, "Na2": {"Vzz_1e21_V_per_m2": 0.083, "asymmetry": 0.43, "Vzz_axis": "at 75° to its shortest bond (to Se)", "isotope": "23Na", "quadrupole_coupling_size_MHz": 0.208, "highest_NQR_line_MHz": 0.107}, "La": {"Vzz_1e21_V_per_m2": 3.29, "asymmetry": 0.27, "isotope": "139La", "quadrupole_coupling_size_MHz": 16.4, "highest_NQR_line_MHz": 3.49}, "Ac": {"Vzz_1e21_V_per_m2": 9.17, "asymmetry": 0.0}, "Se1": {"Vzz_1e21_V_per_m2": -0.54, "asymmetry": 0.0}, "Se2": {"Vzz_1e21_V_per_m2": -1.43, "asymmetry": 0.27}}}, "structure": {"cell": {"a": 8.773, "c": 20.553}, "sites": [["Na", "3a", 0, 0, 0], ["Na", "9e", 0.5, 0, 0], ["La", "9d", 0.5, 0, 0.5], ["Ac", "3b", 0, 0, 0.5], ["Se", "6c", 0, 0, 0.247], ["Se", "18h", 0.1633, 0.8367, 0.0851]], "relaxed_in": "r²SCAN+rVV10", "starting_structure": "a calculated one from the Alexandria database"}, "ground_state": {"method": "r²SCAN+rVV10", "program": "dft", "energy_above_hull_meV_per_atom": 3, "magnetic_order": "none"}, "run_times": {"this_property": ["r²SCAN+rVV10 single point with electric field gradients (16 atoms, 108 k-points): 75 s on 4 vCPUs (Intel Xeon)."]}}